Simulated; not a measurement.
{"formula": "V2WRh9", "space_group": "P4/mmm", "property": "orbital make-up of the electronic states", "method": {"name": "r²SCAN, with Löwdin's projections of the states", "program": "our DFT code", "known_error": "In our tests on 61 crystals, our DFT code and VASP agreed within 0.05 eV on a centre and 1 point on a share nine times in ten, but another choice of orbitals often changes a share by 10 to 60% of itself, and typically moves a centre by 0.1 eV, or by 0.3 for an early metal's d and 0.7 for a metal's p."}, "notes": ["Our DFT code projects the states on free atoms' orbitals, made orthogonal by Löwdin's method, and our own script averages over energy, so counts and shares are approximate.", "A shell's centre is the mean energy of the middle 80% of its filled states, over all its element's atoms, and its marks are the means around their 10% and 90% points. Its count includes its share of the bonds, so a formally empty shell has one too.", "Energies are from the Fermi level, and states are counted down to −12 eV, or −17 for V 3d and W 5d. A shell may have gaps between its marks, so its centre is a mean and needn't be a level. Weight in a distant band can pull a mark far out, and the centre too.", "Densities of states are of both spins, and are converged to about 5%, except beside narrow peaks and in dips. Those at the Fermi level are averaged over about 0.1 eV, so beside a steep edge they take in its tail.", "The rest of the states lies in shells that aren't named, such as most elements' outer s, or in no orbital, as between the atoms. Most metals' empty p shells aren't projected on, so their neighbours' counts and shares take in part of that weight.", "These states are calculated without spin–orbit coupling, which would split W 5d."], "values": {"filled_shells": {"V 3d": {"electrons_per_atom": 3.7, "centre_eV": -2.51, "lower_mark_eV": -5.2, "upper_mark_eV": -0.7}, "W 5d": {"electrons_per_atom": 4.7, "centre_eV": -3.8, "lower_mark_eV": -6.0, "upper_mark_eV": -1.1}, "Rh 4d": {"electrons_per_atom": 8.2, "centre_eV": -3.32, "lower_mark_eV": -5.6, "upper_mark_eV": -1.1}}, "states_at_the_fermi_level_per_eV_per_atom": 0.53, "mean_states_per_eV_per_atom_in_ranges_from_the_fermi_level": {"−1.5 to 0 eV": 0.92, "−0.3 to 0 eV": 0.5, "0 to 0.3 eV": 0.66, "0 to 1.5 eV": 1.29}, "shares_at_the_fermi_level_percent": {"Rh 4d": 66, "V 3d": 21, "W 5d": 6, "the rest": 7}, "states_at_the_fermi_level_per_eV_per_atom_of_its_element": {"V 3d": 0.66, "W 5d": 0.37, "Rh 4d": 0.47}}, "structure": {"cell": {"a": 3.797, "c": 11.375}, "sites": [["V", "2g", 0, 0, 0.3373], ["W", "1a", 0, 0, 0], ["Rh", "1c", 0.5, 0.5, 0], ["Rh", "2e", 0, 0.5, 0.5], ["Rh", "2h", 0.5, 0.5, 0.3339], ["Rh", "4i", 0, 0.5, 0.1682]], "relaxed_in": "r²SCAN", "starting_structure": "a calculated one from the Alexandria database"}, "ground_state": {"method": "r²SCAN", "program": "our DFT code", "energy_above_hull_meV_per_atom": 20, "magnetic_order": "none"}, "notes_on_the_results": {"notes": ["Within 1.5 eV of the Fermi level the density of states, per eV and atom and averaged over about 0.1 eV, is highest (1.83) at +0.60 eV. Within 1.5 eV of the Fermi level it is lowest (0.49) at −0.15 eV."]}, "run_times": {"this_property": ["Our DFT code, r²SCAN single point with density of states (12 atoms, 243 k-points, 1,734-point k-mesh for the density of states): 23 s on 16 vCPUs (Intel Xeon)."]}}